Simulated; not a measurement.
{"formula": "TaCu2Zn", "space_group": "P4mm", "property": "plasma frequency and Fermi velocity", "method": {"name": "r²SCAN", "program": "The DFT code and BoltzTraP2 26.3.1", "known_error": "In our tests on 28 metals, its plasma frequencies missed the measured ones by 13% in the median and were mostly too high, most of all in the magnets Fe and FeSn, at 1.7 and 2.6 times the measured."}, "notes": ["BoltzTraP2 interpolated the bands from 324 irreducible k-points. The sums over the Fermi surface are at 300 K, without spin–orbit coupling. The plasma frequency is Drude's, unscreened. All electrons are taken to have one mean free path λ, which isn't calculated. Correlations that make electrons heavier are left out."], "values": {"plasma_frequency_eV": 6.22, "rms_fermi_velocity_1e5_m_per_s": 6.43, "resistivity_times_mean_free_path_1e-16_ohm_m2": 8.44, "lowest_plasma_frequency_eV": 5.85, "highest_plasma_frequency_eV": 6.4, "resistivity_times_mean_free_path_along_best_axis_1e-16_ohm_m2": 7.91, "resistivity_times_mean_free_path_along_worst_axis_1e-16_ohm_m2": 9.74}, "structure": {"cell": {"a": 2.847, "c": 6.718}, "sites": [["Ta", "1a", 0, 0, 0], ["Cu", "1a", 0, 0, 0.4854], ["Cu", "1b", 0.5, 0.5, 0.2695], ["Zn", "1b", 0.5, 0.5, 0.7102]], "relaxed_in": "r²SCAN", "starting_structure": "a calculated one from the Alexandria database"}, "ground_state": {"method": "r²SCAN", "program": "dft", "energy_above_hull_meV_per_atom": 90, "magnetic_order": "none"}, "notes_on_the_results": {"notes": ["The plasma frequency is 6.40 eV in the ab plane and 5.85 along c, with a root mean square of 6.22. On their own k-mesh, these sums have 0.49 states per eV and atom at the Fermi level.", "The resistivity times λ is 7.91 × 10⁻¹⁶ Ω m² in the ab plane and 9.74 along c, with a harmonic mean of 8.44."]}, "run_times": {"this_property": ["r²SCAN single point with band energies, 3 runs (4 atoms, 784 k-points): from 24 s (bands at 135 k-points) to 30 s (bands at 320 k-points) on 4 vCPUs (Intel Xeon), summing to 81 s.", "BoltzTraP2, band interpolation and Boltzmann transport, 2 runs (4 atoms, 5 bands): 8 s (324 irreducible k-points) and 9 s (135 irreducible k-points) on 4 vCPUs (AMD EPYC).", "Together these used 6.5 vCPU-minutes."]}}